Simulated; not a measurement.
{"formula": "CoRh4Ga3", "space_group": "Pmmm", "property": "electric field gradients and quadrupole couplings", "method": {"name": "r²SCAN", "program": "dft", "known_error": "In our tests on 74 crystals, none a known magnet or with a U, 83 quadrupole couplings lay typically 10% from the measured ones, but small ones can be far off, and in four salts with nearly degenerate d orbitals Fe's Mössbauer splittings were mostly 1.6 to 3 times too large."}, "notes": ["The gradients are those of the magnetic state, whose order, uneven filling of the orbitals or slight distortion can give a site a gradient or an asymmetry that the structure's symmetry forbids. An NQR line leaves out the hyperfine field of that order, which would split it.", "The remaining notes are on the crystal's structure and ground state.", "r²SCAN puts the magnetic metals Cr, Fe and Co too low in energy beside many of their compounds, so one that has been made can seem unstable, most of all where that element is among its competing phases.", "r²SCAN can give a metal moments that are too large, or that the real one lacks, and can choose the wrong order."], "caution": "Some of these results are doubtful; see the notes after them.", "structure": {"cell": {"a": 2.995, "b": 4.213, "c": 8.462}, "sites": [["Co", "1a", 0, 0, 0], ["Rh", "1f", 0.5, 0.5, 0], ["Rh", "1h", 0.5, 0.5, 0.5], ["Rh", "2s", 0.5, 0, 0.2557], ["Ga", "1c", 0, 0, 0.5], ["Ga", "2r", 0, 0.5, 0.2417]], "relaxed_in": "r²SCAN", "starting_structure": "a calculated one from the Alexandria database"}, "values": {"sites": null}, "ground_state": {"method": "r²SCAN", "program": "dft", "energy_above_hull_meV_per_atom": 16, "magnetic_order": "antiferromagnetic"}, "notes_on_the_results": {"notes": ["The gradients are for atoms at rest. Vzz is the tensor's principal value of largest size, in 10²¹ V/m², and η its asymmetry. C_Q is the size of eQVzz/h, for ⁶⁹Ga, which has spin 3/2 and Q = +171 mb (Stone, IAEA, INDC(NDS)-0833, 2021). A site's number counts its element's sites in the structure's order. None is given as a value, since a gradient at Ga didn't settle.", "The gradient at Ga1 didn't settle, since its Vzz of about −1.38 changes by 0.44 on a coarser mesh of k-points.", "At Ga2, Vzz = +1.04 along a and η = 0.70, so ⁶⁹Ga has C_Q = 4.32 MHz and its NQR line at 2.33 MHz. A coarser mesh of k-points changes it by 11%.", "By Löwdin's projections, Ga2's p orbital along the axis of Vzz holds 0.72 electrons, and the two across it 0.78 each on average. These counts move charge from anions to cations, so they compare only between sites with like neighbours, and to about 0.03 electron. In our tests an imbalance of under 0.2 electron followed the gradient poorly.", "Vzz at other sites: Co +4.39, Rh1 −1.25, Rh2 +1.25, Rh3 −0.57. Vzz at Co and Rh is unsure, since it changes much with the k-points.", "At another element's site that isn't called unsure, a coarser mesh of k-points may change the gradient by up to a quarter, or by 0.04 × 10²¹ V/m² where it is small."]}, "run_times": {"this_property": ["r²SCAN single point with electric field gradients, 2 runs (16 atoms, spin-polarised): 41 s (420 k-points) and 1.8 min (864 k-points) on 16 vCPUs (AMD EPYC).", "r²SCAN single point (16 atoms, 420 k-points, spin-polarised): 45 s on 16 vCPUs (AMD EPYC).", "Together these used 51 vCPU-minutes."]}}